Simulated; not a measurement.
{"formula": "C9H3BrOS2", "space_group": "P-1", "property": "refractive index and optical absorption", "method": {"name": "r²SCAN+rVV10 by independent particles, moved to HSE06's gap, without excitons, local fields, phonons or spin–orbit coupling", "program": "dft", "known_error": "In our tests on three crystals of molecules or rare-gas atoms the refractive index was 6 to 9% too high, partly because their relaxed cells are denser than the measured ones."}, "notes": ["Local fields, which are strong in a molecule or a molecular ion, would lower the index most along its bonds, and can halve the birefringence, though they hardly changed a carbonate's.", "The onsets rest on HSE06's gap, which is too narrow in such crystals, and leave out excitons, which lower a real edge and so take back much of that error, or reverse it. In our two tests, that gap lay 0.3 and 0.4 eV above the measured edge of absorption.", "Coordinates of k are in the reciprocal axes of the conventional cell.", "The remaining notes are on the crystal's structure and ground state.", "In a crystal of molecules, the gap in r²SCAN+rVV10 was typically 35 to 45% narrower than by G₀W₀ in our tests."], "values": {"refractive_index_at_long_wavelengths": 2.03, "electronic_permittivity": 4.14, "refractive_index_at_589_nm": 2.16, "refractive_index_at_589_nm_by_polarisation": {"at 53° from b": 1.98, "at 33° from c": 2.06, "at 51° from b": 2.43}, "birefringence_at_long_wavelengths": 0.356, "birefringence_at_589_nm": 0.458, "abbe_number": 8.2, "onset_of_direct_absorption_at_1_per_μm_eV": 2.82, "onset_above_band_gap_eV": 0.1, "onset_of_direct_absorption_at_10_per_μm_eV": 2.94, "direct_absorption_at_589_nm_per_μm": 0, "efficiency_of_an_ideal_solar_cell_0.5_μm_thick_by_direct_absorption_percent": 6.8}, "structure": {"cell": {"a": 7.662, "b": 7.722, "c": 15.397, "alpha": 82.72, "beta": 80.64, "gamma": 73.62}, "sites": [["C", "2i", 0.0497, 0.5338, 0.2217], ["C", "2i", 0.1156, 0.6185, 0.1454], ["C", "2i", 0.1484, 0.7995, 0.1155], ["C", "2i", 0.1452, 0.3141, 0.4535], ["C", "2i", 0.1511, 0.335, 0.0968], ["C", "2i", 0.1703, 0.2056, 0.5386], ["C", "2i", 0.1736, 0.5042, 0.074], ["C", "2i", 0.2046, 0.0495, 0.6858], ["C", "2i", 0.2268, 0.781, 0.0219], ["C", "2i", 0.2455, 0.6083, 0.9982], ["C", "2i", 0.3277, 0.3499, 0.4242], ["C", "2i", 0.3444, 0.1832, 0.5607], ["C", "2i", 0.3362, 0.5844, 0.912], ["C", "2i", 0.3618, 0.0944, 0.6456], ["C", "2i", 0.3855, 0.7362, 0.8717], ["C", "2i", 0.3801, 0.7086, 0.5352], ["C", "2i", 0.4085, 0.4359, 0.3527], ["C", "2i", 0.4487, 0.268, 0.4884], ["H", "2i", -0.0029, 0.5826, 0.286], ["H", "2i", 0.1783, -0.0174, 0.7505], ["H", "2i", 0.1825, 0.2202, 0.0583], ["H", "2i", 0.2604, 0.7527, 0.5014], ["H", "2i", 0.3503, 0.5104, 0.2952], ["H", "2i", 0.4583, 0.7535, 0.8063], ["O", "2i", 0.0072, 0.364, 0.4169], ["O", "2i", 0.1216, 0.9301, 0.1579], ["S", "2i", 0.0332, 0.1162, 0.6201], ["S", "2i", 0.0596, 0.3144, 0.2069], ["S", "2i", 0.321, 0.9099, 0.9392], ["S", "2i", 0.3667, 0.5848, 0.6368], ["Br", "2i", 0.3903, 0.3676, 0.8577], ["Br", "2i", 0.4245, 0.9541, 0.2999]], "relaxed_in": "r²SCAN+rVV10", "starting_structure": "a measured one from the Crystallography Open Database"}, "ground_state": {"method": "r²SCAN+rVV10", "program": "dft", "energy_above_hull_meV_per_atom": 332, "magnetic_order": "none"}, "notes_on_the_results": {"notes": ["Every transition is moved up by 0.68 eV, which makes the least direct gap 2.75 eV, as in HSE06. The band gap in HSE06 is 2.72 eV, and without phonons nothing is absorbed between the two.", "The transition across r²SCAN+rVV10's least direct gap, at a point near k = (0.17, 0.44, 0.08), is forbidden or nearly so: its Kane energy 2|p|²/m is under 0.01 eV. The first transition at that point whose mean Kane energy is 1 eV or more lies 1.73 eV higher.", "Some polarisation reaches 1 per μm at 2.80 eV, and at 2.92 eV all of them do, a spread of 0.12 eV. The first polarisation lies at 46° from b and the last at 35° from c, 83° apart.", "Up to 10 eV, the mean ε₂, smoothed by 0.1 eV, has peaks of 3.1 at 3.5 eV, 5.6 at 4.7 eV, 3.9 at 9.0 eV and 3.4 at 9.7 eV.", "The mean indices, the absorption, its onsets and the efficiency are from n and k averaged over the three principal polarisations, whose permittivities are the eigenvalues of the complex tensor. The electronic permittivity is the mean of those eigenvalues in the static limit, and so needn't be the mean index squared.", "Sunlight (AM1.5G) offers 3.8 mA/cm² above the band gap of 2.72 eV, of which a film 500 nm thick on a mirror, with no reflection at its front, absorbs 3.1. With only the radiative loss of a perfect absorber with that gap, a film's efficiency would be 6.8%.", "The remaining notes are on the crystal's structure and ground state.", "Its volume ends 8% smaller than in the measured structure from which it began. The calculation leaves out thermal and zero-point expansion."]}, "run_times": {"this_property": ["HSE06 single point with band energies (64 atoms, 9 k-points, bands at 9 k-points): 44 s on 32 vCPUs (Intel Xeon).", "r²SCAN+rVV10 single point with independent-particle optics (64 atoms, 24 k-points, 12-point k-mesh for the optics, 313 bands, k·p interpolation between the k-points): 42 s on 16 vCPUs (AMD EPYC).", "r²SCAN+rVV10 single point with independent-particle optics (64 atoms, 24 k-points, 1 k-point for the optics, 89 empty bands): 85 s on 16 vCPUs (Intel Xeon).", "Together these used 57 vCPU-minutes."]}}